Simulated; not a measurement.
{"formula": "Ca4Sn2N", "space_group": "I4_1/amd", "property": "plasma frequency and Fermi velocity", "method": {"name": "r²SCAN", "program": "The DFT code and BoltzTraP2 26.3.1", "known_error": "In our tests on 28 metals, its plasma frequencies missed the measured ones by 13% in the median and were mostly too high, most of all in the magnets Fe and FeSn, at 1.7 and 2.6 times the measured."}, "notes": ["BoltzTraP2 interpolated the bands from 456 irreducible k-points. The sums over the Fermi surface are at 300 K, without spin–orbit coupling. The plasma frequency is Drude's, unscreened. All electrons are taken to have one mean free path λ, which isn't calculated. Correlations that make electrons heavier are left out."], "structure": {"origin_choice": 2, "cell": {"a": 4.874, "c": 28.936}, "sites": [["Ca", "8e", 0, 0.25, 0.1226], ["Ca", "8e", 0, 0.25, 0.7931], ["Sn", "8e", 0, 0.25, 0.2894], ["N", "4a", 0, 0.75, 0.125]], "relaxed_in": "r²SCAN", "starting_structure": "a calculated one, made by putting other elements into a structure from the Materials Project or the Crystallography Open Database and relaxing it with the learned potential PET-OMat"}, "values": {"plasma_frequency_eV": 1.92, "rms_fermi_velocity_1e5_m_per_s": 2.69, "resistivity_times_mean_free_path_1e-16_ohm_m2": 40.1, "lowest_plasma_frequency_eV": 1.78, "highest_plasma_frequency_eV": 2.16, "resistivity_times_mean_free_path_along_best_axis_1e-16_ohm_m2": 32.7, "resistivity_times_mean_free_path_along_worst_axis_1e-16_ohm_m2": 45.1}, "ground_state": {"method": "r²SCAN", "program": "dft", "energy_above_hull_meV_per_atom": 68, "magnetic_order": "none"}, "notes_on_the_results": {"notes": ["The plasma frequency is 1.78 eV in the ab plane and 2.16 along c, with a root mean square of 1.92. On their own k-mesh, these sums have 0.48 states per eV and atom at the Fermi level.", "The resistivity times λ is 45.1 × 10⁻¹⁶ Ω m² in the ab plane and 32.7 along c, with a harmonic mean of 40.1."]}, "run_times": {"this_property": ["r²SCAN single point with band energies (14 atoms, 128 k-points, bands at 30 k-points): 25 s on 4 vCPUs (AMD EPYC).", "r²SCAN single point with band energies, 6 runs (14 atoms, 128 k-points): from 13 s (bands at 72 k-points) to 37 s (bands at 320 k-points) on 16 vCPUs (AMD EPYC), summing to 2.8 min.", "BoltzTraP2, band interpolation and Boltzmann transport, 4 runs (14 atoms, 6 bands): from 2 s (30 irreducible k-points) to 3 s (456 irreducible k-points) on 4 vCPUs (Intel Xeon), summing to 9 s.", "Together these used 47 vCPU-minutes."]}}